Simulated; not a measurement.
{"formula": "Sr3Ca3Ru4O14", "space_group": "P1", "property": "Bader charges", "method": {"name": "r²SCAN, with Bader's analysis of the density", "program": "our DFT code", "known_error": "In our tests on over 100 crystals, our DFT code's and VASP's mean charges of an element differed by 0.01 e in the median, and by about 0.3 e at most, in perchlorates, where our DFT code's match a calculation with all the electrons."}, "notes": ["Sites are numbered by element in the order of the structure's list, and are given only where an element's atoms differ by 0.05 e or more.", "A Bader charge is not an oxidation state: in a salt it's usually smaller, and in an alloy it also counts how the atoms share the space.", "Our own script averages the atoms' charges, and gives any maximum of the density on a bond between two like atoms of a non-metal or metalloid to those atoms.", "Electrons between the atoms, as in an electride, count as an atom's unless the density has a maximum there.", "The remaining notes are on the crystal's structure and ground state.", "Without a U, r²SCAN can turn an insulating oxide or halide with moments into a metal.", "r²SCAN can give a metal moments that are too large, or that the real one lacks, and can choose the wrong order."], "caution": "The crystal's structure or ground state is in some doubt; see the notes after the results.", "values": {"mean_charges_e": {"Sr": 1.61, "Ca": 1.59, "Ru": 1.82, "O": -1.21}, "charges_of_unlike_sites_e": {"O1": -1.17, "O2": -1.3, "O3": -1.26, "O4": -1.18, "O5": -1.16, "O6": -1.18, "O7": -1.18, "O8": -1.3, "O9": -1.16, "O10": -1.29, "O11": -1.17, "O12": -1.17, "O13": -1.17, "O14": -1.17}, "mean_basin_volumes_Å3": {"Sr": 15.4, "Ca": 12.1, "Ru": 10.4, "O": 12.7}}, "structure": {"cell": {"a": 5.521, "b": 5.526, "c": 10.305, "alpha": 105.54, "beta": 90.38, "gamma": 90.04}, "sites": [["Sr", "1a", 0, 0, 0], ["Sr", "1a", 0.0518, 0.1887, 0.3772], ["Sr", "1a", 0.5481, 0.6759, 0.3743], ["Ca", "1a", 0.4828, 0.4785, 1.0012], ["Ca", "1a", 0.4829, 0.8518, 0.7499], ["Ca", "1a", 0.9825, 0.382, 0.7504], ["Ru", "1a", 0.0195, 0.5829, 0.1765], ["Ru", "1a", 0.0218, 0.7813, 0.5756], ["Ru", "1a", 0.5213, 0.0802, 0.1771], ["Ru", "1a", 0.5229, 0.2814, 0.578], ["O", "1a", 0.0119, 0.7358, 0.3776], ["O", "1a", 0.0395, 0.4454, 0.9762], ["O", "1a", 0.0439, 0.8135, 0.7671], ["O", "1a", 0.2329, 0.0899, 0.6058], ["O", "1a", 0.2433, 0.8497, 0.1605], ["O", "1a", 0.3019, 0.3734, 0.1991], ["O", "1a", 0.3147, 0.5578, 0.5507], ["O", "1a", 0.5166, 0.0371, 0.9777], ["O", "1a", 0.5226, 0.129, 0.3784], ["O", "1a", 0.5401, 0.4414, 0.7757], ["O", "1a", 0.7311, 0.0081, 0.6089], ["O", "1a", 0.7326, 0.7796, 0.1485], ["O", "1a", 0.8017, 0.3119, 0.1995], ["O", "1a", 0.8116, 0.4777, 0.5534]], "relaxed_in": "r²SCAN", "starting_structure": "a calculated one from the Materials Project"}, "ground_state": {"method": "r²SCAN", "program": "our DFT code", "energy_above_hull_meV_per_atom": 20, "magnetic_order": "ferromagnetic", "kind_of_order_is_decided_in_this_method": false}, "notes_on_the_results": {"notes": ["The remaining notes are on the crystal's structure and ground state.", "The magnetic order is undecided, since the lowest states are too close to rank with confidence.", "The ground state leaves out spin–orbit coupling, which is strong on Ru, and can change or remove the moments, and with them the order and any gap."]}, "run_times": {"this_property": ["Our DFT code, r²SCAN single point with Bader charges (24 atoms, 384 k-points, spin-polarised): 6.0 min on 16 vCPUs (AMD EPYC)."]}}